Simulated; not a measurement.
{"formula": "TaFeP", "space_group": "Pnma", "property": "band gap", "method": {"name": "HSE06, without phonons or spin–orbit coupling, but for the values that name the coupling", "program": "dft", "known_error": "In our tests HSE06 closed several narrow gaps, of up to 0.3 eV, and an optical one of 0.75 eV. A zero can also be false where the real crystal has a lower symmetry."}, "structure": {"cell": {"a": 6.08, "b": 3.568, "c": 6.877}, "sites": [["Ta", "4c", 0.0207, 0.25, 0.177], ["Fe", "4c", 0.141, 0.25, 0.5635], ["P", "4c", 0.278, 0.25, 0.8817]], "relaxed_in": "r²SCAN", "starting_structure": "a calculated one from the Materials Project"}, "values": {"band_gap_eV": 0.0, "band_gap_with_spin_orbit_eV": 0.0}, "ground_state": {"method": "r²SCAN", "program": "dft", "energy_above_hull_meV_per_atom": 0, "band_gap_eV": 0.0, "band_gap_with_spin_orbit_eV": 0.0, "magnetic_order": "none"}, "notes_on_the_results": {"notes": ["The valence and conduction bands overlap, by at least 0.67 eV.", "When HSE06 is made self-consistent with spin–orbit coupling, any gap is still under 0.05 eV."]}, "run_times": {"this_property": ["HSE06 single point with band energies (12 atoms, 108 k-points, bands at 6 k-points): 2.1 min on 16 vCPUs (AMD EPYC).", "HSE06+SOC single point with band energies (12 atoms, 108 k-points, bands at 2 k-points): 5.0 min on 32 vCPUs (AMD EPYC).", "Together these used 3.2 vCPU-hours."]}}